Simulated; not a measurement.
{"formula": "C10H9ClN2O4", "space_group": "Pc", "property": "refractive index and optical absorption", "method": {"name": "r²SCAN+rVV10 by independent particles, moved to HSE06's gap, without excitons, local fields, phonons or spin–orbit coupling", "program": "dft", "known_error": "In our tests on three crystals of molecules or rare-gas atoms the refractive index was 6 to 9% too high, partly because their relaxed cells are denser than the measured ones."}, "notes": ["Local fields, which are strong in a molecule or a molecular ion, would lower the index most along its bonds, and can halve the birefringence, though they hardly changed a carbonate's.", "The onsets rest on HSE06's gap, which is too narrow in such crystals, and leave out excitons, which lower a real edge and so take back much of that error, or reverse it. In our two tests, that gap lay 0.3 and 0.4 eV above the measured edge of absorption.", "Coordinates of k are in the reciprocal axes of the conventional cell.", "The remaining notes are on the crystal's structure and ground state.", "In a crystal of molecules, the gap in r²SCAN+rVV10 was typically 35 to 45% narrower than by G₀W₀ in our tests."], "structure": {"cell": {"a": 5.899, "b": 12.714, "c": 6.921, "beta": 101.03}, "sites": [["C", "2a", 0, 0.0286, 0], ["C", "2a", 0.051, 0.388, 0.5083], ["C", "2a", 0.1692, 0.0982, 0.9642], ["C", "2a", 0.2065, 0.4465, 0.4278], ["C", "2a", 0.218, 0.1141, 0.4515], ["C", "2a", 0.2286, 0.2291, 0.4393], ["C", "2a", 0.3764, 0.394, 0.351], ["C", "2a", 0.373, 0.0573, 0.9242], ["C", "2a", 0.3872, 0.2851, 0.356], ["C", "2a", 0.4009, 0.0509, 0.4207], ["H", "2a", 0.141, 0.1822, 0.9688], ["H", "2a", 0.1943, 0.4687, 0.9253], ["H", "2a", 0.5003, 0.4385, 0.2867], ["H", "2a", 0.5074, 0.1092, 0.8939], ["H", "2a", 0.5162, 0.2444, 0.2926], ["H", "2a", 0.5609, 0.0852, 0.3955], ["H", "2a", 0.8419, 0.0585, 0.0377], ["H", "2a", 0.9145, 0.4216, 0.5729], ["H", "2a", 0.9525, 0.2407, 0.575], ["O", "2a", 0.4336, 0.3178, 0.8888], ["O", "2a", 0.7296, 0.2387, 0.7515], ["O", "2a", 0.7697, 0.4151, 0.8648], ["O", "2a", 0.7916, 0.2747, 0.0931], ["N", "2a", 0.0208, 0.0753, 0.4918], ["N", "2a", 0.0672, 0.2831, 0.512], ["Cl", "2a", 0.6808, 0.3121, 0.9003]], "relaxed_in": "r²SCAN+rVV10", "starting_structure": "a measured one from the Crystallography Open Database"}, "values": {"refractive_index_at_long_wavelengths": 1.8, "electronic_permittivity": 3.24, "refractive_index_at_589_nm": 1.87, "refractive_index_at_589_nm_by_polarisation": {"at 33° from c": 1.55, "at 22° from a": 1.89, "along b": 2.12}, "birefringence_at_long_wavelengths": 0.461, "birefringence_at_589_nm": 0.564, "abbe_number": 15, "onset_of_direct_absorption_at_1_per_μm_eV": 3.8, "onset_above_band_gap_eV": 0.08, "onset_of_direct_absorption_at_10_per_μm_eV": 3.84, "direct_absorption_at_589_nm_per_μm": 0, "efficiency_of_an_ideal_solar_cell_0.5_μm_thick_by_direct_absorption_percent": 0.3}, "ground_state": {"method": "r²SCAN+rVV10", "program": "dft", "energy_above_hull_meV_per_atom": 543, "magnetic_order": "none"}, "notes_on_the_results": {"notes": ["Every transition is moved up by 0.67 eV, which makes the least direct gap 3.73 eV, as in HSE06. That is also its band gap, to within 0.02 eV.", "The transition across r²SCAN+rVV10's least direct gap, at the zone-boundary point k = (0, 0.5, 0), is weak: its Kane energy 2|p|²/m is 0.02 eV, as a mean over polarisations. The first transition at that point whose mean Kane energy is 1 eV or more lies 0.13 eV higher.", "Some polarisation reaches 1 per μm at 3.76 eV, and at 4.24 eV all of them do, a spread of 0.48 eV. The first polarisation lies perpendicular to the ab plane and the last at 32° from a, 60° apart.", "Up to 11 eV, the mean ε₂, smoothed by 0.1 eV, has 8 peaks, of which the lowest in energy and the most prominent are 4.2 at 4.2 eV, 2.9 at 5.4 eV, 2.8 at 6.0 eV and 3.8 at 6.6 eV."]}, "run_times": {"this_property": ["HSE06 single point with band energies (52 atoms, 12 k-points, bands at 9 k-points): 57 s on 16 vCPUs (Intel Xeon).", "r²SCAN+rVV10 single point with independent-particle optics (52 atoms, 40 k-points, 215 bands, k·p interpolation between the k-points): 82 s on 16 vCPUs (Intel Xeon).", "r²SCAN+rVV10 single point with independent-particle optics (52 atoms, 40 k-points, 1 k-point for the optics, 73 empty bands): 36 s on 16 vCPUs (Intel Xeon).", "Together these used 47 vCPU-minutes."]}}